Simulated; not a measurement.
{"film": "amorphous In–Ga–Zn oxide (In:Ga:Zn = 1:1:2)", "defect": "an oxygen vacancy", "method": "Plane-wave PAW DFT in VASP 6.6.1, with the potentials In_d, Ga_d_GW, Zn, O and H, at 450 eV, in a periodic amorphous cell of about 72 metal atoms, made self-consistent at the one k-point (¼, ¼, ¼). Each run begins with a rough one in PBEsol, which in a charged cell gives a BRMIX warning, as it starts from neutral atoms. Every run is a single point at a structure that r²SCAN relaxed in our DFT code, in a cell that a learned potential had quenched. A defect's structure is a minimum from a search about one site. It needn't be the lowest there, nor its charge the stable one. The cell has one defect for about 100 O, and a uniform background cancels any charge. Its O are matched to the perfect film's by the least movement, which also names any vacant site, and a distance from the defect is from the nearest of that site and its H. The O K edge is the absorption of X-rays by one O's 1s electron, in the dipole approximation, as the mean of three polarisations. The cell is made self-consistent, without spin, with a whole 1s electron or half of one taken from that O and from the cell, in the meta-GGA r²SCAN or LAK. With that density held, the empty levels are found at four special k-points. A line's energy is its level, plus the cost in total energy of the whole hole in the same functional, plus one constant for each method, which puts crystalline ZnO's highest peak at 537.6 eV, the median of seven published spectra, which span 1.1 eV. Lines are Gaussians, 1 eV wide at half height, and there are no vibrations or excitations of a second electron. Everything is for 528 to 548 eV. The edge is where the cross-section first reaches 0.25 Mb, the mean energy is weighted by it, and a peak is a maximum that stands out by 3% of the highest. An initial-state shift is the depth of r²SCAN's 1s level with no hole, less the mean in the perfect cell. For that, the levels of the half of the atoms that lie furthest from the defect are aligned with the perfect cell's. The O is the hydroxyl's, or at a vacancy the one within 4 Å whose level the vacancy changes most, up or down. It's compared with the O at the same site of the perfect film. A film's spectrum would be the mean over all its O. In, Ga and Zn count as bonded to O within 2.65, 2.35 and 2.5 Å, and to H within 2.45, 2.2 and 2.25, and H to O within 1.3.", "film's_making": "The film is modelled by 8 cubic, periodic and stoichiometric cells of 162 atoms, with no surface and no hydrogen of their own. A learned potential cooled each from a melt, at 30 K/ps from 1,900 to 700 K, at no pressure. Most compositions were cooled more slowly, but those like this one then tend to crystallise. r²SCAN relaxed the cells to zero pressure, though a cube keeps a shear stress of about 1 GPa, and aged them: it put a vacancy (neutral, and +2) or a proton at each O, or a hydride beside each metal atom, relaxed, undid that and relaxed again, and kept any form that was over 0.04 eV lower with no O–O or metal–metal bond. A wider search can still find lower ones. A sputtered or ALD film isn't made so, and its structure may differ.", "known_errors": "At three sites in r²SCAN with a whole hole, a 3×3×3 mesh in place of the four k-points changed the cross-section by 1% on average, and moved the edge and peaks by at most 0.1 eV, though a faint peak can come or go. No larger cell was tried, and no second code has repeated a spectrum.", "lab_check": "Six measured peaks of crystalline β-Ga₂O₃, In₂O₃ and Mg(OH)₂ were compared with our nearest ones. On the scale that we had fixed beforehand, from the highest peaks of ZnO and MgO, r²SCAN's with a whole hole were 1.0 eV off on average, or 30% of the peaks' spacing, which misses our bar of 15%. That matched different peaks of MgO, so after seeing the spectra we set the scale here on ZnO alone. On it the miss is 0.5 eV (15%) with a whole hole in either functional, which is no fresh test. Half a hole does as well on the oxides, but gives no separate first peak in the hydroxide. The heights weren't checked, and we found no measured spectrum of a film like these or of a defect.", "series": "O K edges: oxygen vacancies in amorphous In–Ga–Zn oxide (In:Ga:Zn = 1:1:2)", "cell": {"name": "cell 6, site 116", "atoms_with_no_defect": "In18 Ga18 Zn36 O90", "side_Å": 12.8, "film's_density_g/cm³": 5.67}, "charge": "0", "metals_about_the_vacant_site_in_the_perfect_film": "InZn3", "atoms_within_4_Å_of_the_defect_or_described_below,_by_their_numbers_in_this_cell,_xyz_in_Å": "the vacant site: 0.00 0.00 0.00; In 6: -1.09 -1.10 -0.50; Zn 38: 0.94 -1.07 1.04; Zn 65: 0.78 1.74 -1.22; Zn 62: -1.09 1.23 1.80; O 82: -0.20 2.44 0.45; O 118: -2.09 0.54 -1.40; O 115: 2.43 0.15 1.32; O 86: 0.06 0.06 2.77; O 127: 0.65 0.65 -2.95; O 153: -0.27 -2.21 -2.14; O 142: -3.12 -1.25 0.80; O 154: 1.31 -2.83 1.59; Ga 24: 1.86 0.72 2.97; Zn 67: -3.08 1.83 -0.22; O 135: 2.71 2.12 -1.20; Zn 47: 0.94 -1.19 -3.34; O 91: -2.95 1.54 1.68; In 15: -1.37 1.19 -3.28; Zn 55: 3.68 0.93 0.15; O 133: -0.41 3.04 -2.28", "O": "atom 82", "is": "the most changed O within 4 Å", "neighbours_(and_how_many_O_each_metal_has)": "Zn at 1.92 Å (4 O), Zn at 2.01 Å (3 O), Zn at 2.07 Å (4 O), Zn at 2.13 Å (4 O)", "from_the_defect_Å": 2.49, "in_the_perfect_film": "Zn at 1.86 Å (4 O), Zn at 1.99 Å (4 O), Zn at 2.01 Å (4 O), Zn at 2.18 Å (5 O)", "moved_from_there_Å": 0.21, "initial-state_shift_in_r²SCAN_eV": 0.66, "of_which_the_change_from_the_perfect_film_eV": 0.67, "absorption_in_the_perfect_film": {"cross-section_in_Mb_at_every_0.5_eV_from_528_eV": {"r²SCAN, whole hole": "0.00 0.00 0.00 0.00 0.00 0.01 0.05 0.13 0.28 0.52 0.80 0.99 1.07 1.05 1.00 0.84 0.68 0.60 0.59 0.61 0.59 0.54 0.49 0.51 0.57 0.59 0.55 0.52 0.49 0.40 0.33 0.35 0.41 0.43 0.47 0.49 0.49 0.47 0.42 0.40 0.42", "r²SCAN, half a hole": "0.00 0.00 0.00 0.00 0.01 0.04 0.09 0.18 0.30 0.47 0.66 0.92 1.12 1.17 1.13 1.00 0.86 0.78 0.75 0.73 0.69 0.63 0.61 0.67 0.71 0.69 0.69 0.69 0.57 0.44 0.41 0.43 0.43 0.48 0.55 0.60 0.60 0.52 0.48 0.48 0.47", "LAK, whole hole": "0.00 0.00 0.00 0.00 0.00 0.02 0.06 0.16 0.32 0.59 0.85 0.99 1.04 1.03 0.95 0.76 0.63 0.58 0.57 0.57 0.56 0.52 0.47 0.50 0.55 0.57 0.53 0.49 0.46 0.38 0.31 0.34 0.39 0.41 0.45 0.48 0.48 0.46 0.41 0.40 0.41"}, "peaks_in_eV_(and_Mb)": {"r²SCAN, whole hole": "534.1 (1.07), 540.3 (0.59), 545.5 (0.49)", "r²SCAN, half a hole": "534.5 (1.17), 540.0 (0.71), 545.8 (0.61)", "LAK, whole hole": "534.1 (1.04), 540.3 (0.57), 545.6 (0.48)"}, "edge_eV": {"r²SCAN, whole hole": 531.92, "r²SCAN, half a hole": 531.81, "LAK, whole hole": 531.81}, "mean_energy_eV": {"r²SCAN, whole hole": 538.76, "r²SCAN, half a hole": 538.94, "LAK, whole hole": 538.68}}, "absorption_with_the_defect": {"cross-section_in_Mb_at_every_0.5_eV_from_528_eV": {"r²SCAN, whole hole": "0.00 0.00 0.00 0.00 0.00 0.00 0.03 0.12 0.29 0.58 0.99 1.33 1.29 1.05 0.89 0.74 0.62 0.63 0.65 0.63 0.58 0.50 0.45 0.46 0.49 0.52 0.52 0.47 0.43 0.41 0.35 0.32 0.37 0.40 0.39 0.39 0.39 0.42 0.44 0.40 0.41", "r²SCAN, half a hole": "0.00 0.00 0.00 0.00 0.00 0.02 0.08 0.17 0.34 0.59 0.88 1.20 1.34 1.28 1.13 0.92 0.80 0.82 0.84 0.80 0.70 0.62 0.58 0.59 0.64 0.65 0.61 0.57 0.55 0.47 0.39 0.40 0.43 0.43 0.45 0.47 0.50 0.50 0.45 0.44 0.45", "LAK, whole hole": "0.00 0.00 0.00 0.00 0.00 0.01 0.05 0.15 0.34 0.66 1.06 1.33 1.21 0.97 0.82 0.69 0.61 0.61 0.62 0.59 0.53 0.48 0.45 0.45 0.47 0.50 0.50 0.45 0.41 0.39 0.34 0.31 0.35 0.38 0.37 0.38 0.39 0.42 0.43 0.40 0.41"}, "peaks_in_eV_(and_Mb)": {"r²SCAN, whole hole": "533.7 (1.37), 540.7 (0.52)", "r²SCAN, half a hole": "534.0 (1.34), 536.9 (0.84), 540.3 (0.66), 546.2 (0.51)", "LAK, whole hole": "533.6 (1.34), 540.7 (0.51)"}, "edge_eV": {"r²SCAN, whole hole": 531.91, "r²SCAN, half a hole": 531.77, "LAK, whole hole": 531.81}, "mean_energy_eV": {"r²SCAN, whole hole": 538.41, "r²SCAN, half a hole": 538.53, "LAK, whole hole": 538.34}}, "change_from_the_perfect_film_eV": {"edge": {"r²SCAN, whole hole": -0.01, "r²SCAN, half a hole": -0.04, "LAK, whole hole": -0.01}, "mean energy": {"r²SCAN, whole hole": -0.35, "r²SCAN, half a hole": -0.41, "LAK, whole hole": -0.34}}, "run_times": ["r²SCAN ground state, with core levels and field gradients, in VASP, 2 runs (161 to 162 atoms): 560 to 575 s each on 16 vCPUs (AMD EPYC, Intel Xeon).", "r²SCAN single point with a core hole, and its absorption at that density, in VASP, 2 runs (161 to 162 atoms): 1,939 to 2,889 s each on 16 vCPUs (AMD EPYC, Intel Xeon).", "r²SCAN single point with half a core hole, and its absorption at that density, in VASP, 2 runs (161 to 162 atoms): 2,380 to 2,755 s each on 16 vCPUs (AMD EPYC).", "LAK single point with a core hole, and its absorption at that density, in VASP, 2 runs (161 to 162 atoms): 2,045 to 2,477 s each on 16 vCPUs (AMD EPYC, Intel Xeon).", "LAK ground state, with core levels and field gradients, in VASP, 2 runs (161 to 162 atoms): 548 to 690 s each on 16 vCPUs (Intel Xeon)."]}